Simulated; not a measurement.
{"formula": "SrNiZn3", "space_group": "Pm-3m", "property": "relaxed structure and formation energy", "method": {"name": "r²SCAN", "program": "dft", "known_error": "On alloys and other crystals with few anions or none in our tests, it missed measured formation enthalpies by 0.05 eV per atom and volumes by 1.5% on average. Its competing phases and elements may have used any of our builds. Put on one zero, their energies agreed within 0.13 meV per atom in nine of ten, but about one magnetic run in fifty ended in another state."}, "notes": ["A learned potential took the relaxation's first steps, and DFT finished it. No distortion of lower symmetry was looked for, except any that an order of spins or orbitals brings, so the crystal may be unstable against one.", "The hull is built from a list of measured and predicted phases of these elements, in the same method. Most of those were relaxed by a learned potential and then loosely by DFT, which in a few left the potential's cell as it was.", "In our tests the cohesive energies of 22 transition metals missed by 0.4 eV per atom on average, and a compound carries its elements' errors in proportion.", "The states at the Fermi level are averaged over about 0.1 eV.", "The formation energy is relative to fcc Sr (ferromagnetic in r²SCAN, unlike the real metal; the moments lower that metal by about 8 meV per Sr atom), ferromagnetic fcc Ni and hcp Zn.", "Our list of phases has no other structure of this formula, so none was compared."], "structure": {"cell": {"a": 4.628}, "sites": [["Sr", "1a", 0, 0, 0], ["Ni", "1b", 0.5, 0.5, 0.5], ["Zn", "3c", 0, 0.5, 0.5]], "relaxed_in": "r²SCAN", "before_relaxation": {"source": "a calculated one from the Alexandria database", "space_group": "Pm-3m", "cell": {"a": 4.694}, "sites": [["Sr", "1a", 0, 0, 0], ["Ni", "1b", 0.5, 0.5, 0.5], ["Zn", "3c", 0, 0.5, 0.5]]}}, "values": {"formation_energy_eV_per_atom": -0.203, "energy_above_hull_meV_per_atom": 58, "cohesive_energy_eV_per_atom": 2.38, "band_gap_eV": 0.0, "states_at_fermi_level_per_eV_per_atom": 0.33, "unenhanced_sommerfeld_coefficient_mJ_per_K2_per_mol_of_atoms": 0.78, "density_g_per_cm3": 5.74, "volume_Å3_per_atom": 19.83, "magnetic_order": "none", "dimensions_of_bonding": 3, "is_polar": false, "nearest_neighbours_Å": {"Ni–Zn": 2.31, "Sr–Zn": 3.27}, "neighbours": {"Sr": "12 Zn at 3.27 Å [cuboctahedron]", "Ni": "6 Zn at 2.31 Å [octahedron]", "Zn": "2 Ni at 2.31 Å (180° apart), 4 Sr at 3.27 Å and 8 Zn at 3.27 Å"}, "lowest_mixture_of_other_formulas": [{"formula": "SrNi2Zn3", "space_group": "Cmcm", "share_of_atoms": 0.6, "formation_energy_eV_per_atom": -0.267, "structure_is_from": "OQMD"}, {"formula": "SrZn5", "space_group": "Pnma", "share_of_atoms": 0.2, "formation_energy_eV_per_atom": -0.26, "structure_is_from": "the Materials Project"}, {"formula": "SrZn2", "space_group": "Imma", "share_of_atoms": 0.2, "formation_energy_eV_per_atom": -0.246, "structure_is_from": "the Materials Project"}], "energy_above_that_mixture_meV_per_atom": 58}, "notes_on_the_results": {"notes": ["No lower state came from starting with parallel or opposed spins."]}, "run_times": {"relaxation_and_ground_state": ["The learned potential PET-OMat, first guess at the structure, which DFT may not use (5 atoms): 7 s on 4 vCPUs (AMD EPYC).", "r²SCAN single point, 10 runs: from 6 s (5 atoms, 500 k-points, light settings) to 26 s (10 atoms, 216 k-points, spin-polarised, light settings) on 4 vCPUs (Intel Xeon), summing to 2.0 min.", "r²SCAN relaxation (5 atoms, 500 k-points, 4 steps): 10 s on 4 vCPUs (Intel Xeon).", "r²SCAN single point with band energies (5 atoms, 500 k-points, bands at 85 k-points): 11 s on 4 vCPUs (Intel Xeon).", "Together these used 10 vCPU-minutes."]}}